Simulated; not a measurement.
{"film": "amorphous HfSiO₄", "guest": "Ir", "charge": "+1", "method": "Plane-wave PAW DFT in our DFT code, at Γ, in fixed periodic cells with one added atom of the guest. Many starts were proposed by a learned potential, and r²SCAN found every structure here, with a cutoff of 330 eV, coarse grids and a held total spin. Energies are single points at those structures, with a free spin and the program's search for lower electronic states, in r²SCAN, r²SCAN+rVV10 and PBEsol at 570 eV, and in HSE06 and DD-PBE0 at 510 eV. (The cutoffs are smooth, and the program's warnings quote their upper ends, 10% higher.) Another method may prefer another site, spin or path than r²SCAN's. DD-PBE0 is PBE0 with 1/ε∞ of exact exchange, here 0.33. A full shell with a wide gap was tested for a magnetic state only in r²SCAN. There is no spin–orbit coupling, and no thermal or zero-point term. A cell's highest filled and lowest empty Kohn–Sham levels are given where they lie at the guest, shifted for its images, which can put them outside the gap.", "cells": "The film is modelled by 6 periodic cells, with no surface, which were chosen from 8 for a low energy, a wide gap and few dangling bonds. First the learned potential PET-MAD-S 1.6 quenched them from the melt at a median rate of about 70 K/ps, with springs to keep hot anions from pairing. r²SCAN, in an earlier build of our DFT code, then aged each by keeping whichever of over 100 local disturbances lowered it, and r²SCAN+rVV10 relaxed it to zero stress. This record uses 3 of them.", "check_against_measurements": "This film and charge haven't been checked. In the method's main check, which it missed, singly charged ions' barriers in SiO₂ and As₂Se₃ were about a quarter too low. Six looser comparisons were from 56% too low to 31% too high, and four disputed or doubtful measurements were missed by factors of 2 to 9.", "known_errors": "Cells' barriers scatter by a median 21% of their mean. A missed chain leaves a barrier too high, and a missed site too low. Searched twice as hard from another seed, 11 barriers under 2.8 eV moved by a mean of 7% (37% at worst). Higher ones are usually too high: 11 moved by a mean of 12% (39% at worst), mostly downwards. The RPA, at r²SCAN's structures, differed from 113 full shells' barriers by a mean of 4%, and VASP's r²SCAN from 14 barriers by 1%. In cells four times as large, 9 barriers at charge +1 moved by a mean of 1.4%, and 3 other saddles weren't found again. Real films have rarer and deeper traps, and other defects, than a few small cells do.", "film_alone": {"atoms_in_a_cell": {"Hf": 18, "O": 72, "Si": 18}, "density_g_per_cm3": 5.52, "r²SCAN_permittivity_at_Γ_as_a_median_of_three_cells": {"static": 8.7, "optical": 3.03}, "gap_at_Γ_eV": {"r²SCAN": 4.81, "r²SCAN+rVV10": 4.77, "PBEsol": 4.25, "HSE06": 5.96, "DD-PBE0": 7.52}}, "definitions": "A cell's barrier is the highest top on the lowest chain of hops found that takes the guest from its lowest site to a site at least 10 Å away, and counts from the lowest site. The search, in r²SCAN, pulled the guest from the low sites in many directions, ran elastic bands between some of them, converged the saddles that mattered, and relaxed to both sides of each. The other methods were run only at the first site and r²SCAN's one or two highest tops, so they can miss their own highest. It's that atom's own barrier, with no field and no other defect. The charge is the whole cell's, and the barrier has no correction for its images. The film's strain energy is that of its atoms as they stand, with the guest taken away, over the untouched film. Its lasting change compares the last site with the first, each emptied and relaxed. Two of the film's atoms count as bonded up to 0.33 Å over their covalent radii's sum, unless both are Si, Ge, B or P and they share two or more N, O or C neighbours. A bond is listed as broken or made only if their distance also changes by over 0.5 Å, and a metal's contacts with metals, Si or Ge aren't listed.", "this_charge's_mean_energy_over_the_stablest_at_mid-gap_eV": {"r²SCAN": 0.0, "HSE06": 0.0}, "mean_barrier_eV": {"r²SCAN": 2.33, "r²SCAN+rVV10": 2.34, "PBEsol": 2.61, "HSE06": 2.38, "DD-PBE0": 2.4}, "methods_spread_percent_of_r²SCAN's": 12, "methods_agree_on_the_cells'_order": false, "rates": {"about": "log₁₀ of the rate a second of such a move, from each method's mean barrier, with an assumed prefactor of 10¹³ a second, no field, and the film and the charge unchanged. An error of 0.2 eV is 1.5 powers of ten at 400 °C.", "100 °C": {"r²SCAN": -18.5, "r²SCAN+rVV10": -18.6, "PBEsol": -22.3, "HSE06": -19.1, "DD-PBE0": -19.4, "r²SCAN's_slowest_and_fastest_cells": [-21.2, -15.0]}, "400 °C": {"r²SCAN": -4.4, "r²SCAN+rVV10": -4.5, "PBEsol": -6.5, "HSE06": -4.8, "DD-PBE0": -5.0, "r²SCAN's_slowest_and_fastest_cells": [-6.0, -2.5]}}, "by_cell": {"cell 1": {"search": "11 paths that a learned potential proposed, 772 pulls (19 of them drawing together atoms of the film that had lost a bond) and 21 bands met 323 sites and 116 converged saddles, in 25,875 force calls, of which the last 3,791 gained little or nothing.", "barrier_eV": {"r²SCAN": 2.53, "r²SCAN+rVV10": 2.52, "PBEsol": 2.67, "HSE06": 2.49, "DD-PBE0": 2.52}, "r²SCAN": {"lowest_site": {"film's_bonds_changed": {"broken": {"Hf–O": 4, "Si–O": 1}, "made": {"Hf–O": 3}}, "neighbours_Å": "O 2.00, O 2.08, O 2.09, O 2.11", "guest's_Bader_charge_e": 0.49, "cell's_moment_μB": 0, "highest_filled_level": {"over_the_film's_valence_edge_eV": 1.32, "share_on_the_guest": 0.7}, "film's_strain_energy_eV": 1.67, "atoms_within_3.6_Å_of_the_guest_xyz": "O 0.40 0.00 1.96; O -0.14 -0.17 -2.07; O -2.01 -0.43 0.42; O 2.09 -0.07 -0.28; Hf 1.74 -1.44 1.36; O -0.79 -2.50 -0.92; Hf -0.15 1.96 1.96; Hf -2.04 -0.98 -1.62; Hf 1.58 -1.57 -2.20; O 1.57 2.42 -1.34; O -2.09 1.81 1.70; Si -2.98 0.52 1.35; O 1.87 -2.68 -0.50; O 0.49 -3.06 1.53; Hf 0.48 1.50 -3.09; O -2.79 1.11 -1.88"}, "highest_top": {"distance_from_the_lowest_site_Å": 1.0, "film's_bonds_changed_since_then": {"broken": {"Hf–O": 2}, "made": {"Hf–O": 2, "Si–O": 1}}, "neighbours_Å": "O 2.08, O 2.08, O 2.27, O 2.41, O 2.41, Hf 2.81", "guest's_Bader_charge_e": 0.45, "cell's_moment_μB": 0, "highest_filled_level": {"over_the_film's_valence_edge_eV": 2.2, "share_on_the_guest": 0.66}, "lowest_empty_level": {"over_the_film's_valence_edge_eV": 3.5, "share_on_the_guest": 0.53}, "film's_strain_energy_eV": 1.99, "atoms_within_3.6_Å_of_the_guest_xyz": "O -1.50 -1.26 0.68; O 0.27 -0.92 -1.85; O 1.68 1.33 -0.76; O 1.03 -0.51 2.12; O -1.30 0.96 1.79; Hf -1.64 -1.69 -1.37; Hf 0.58 1.38 2.38; Si -2.41 -0.22 1.59; Hf 0.88 0.73 -2.83; O 2.78 -1.25 -0.05; O -2.48 0.29 -1.83; O -0.14 -3.11 -0.76; O -0.26 2.32 -2.29; O 0.37 3.08 1.06; Hf 2.19 -2.04 1.73; Hf 1.85 -2.40 -1.72"}, "hops": [{"top_eV": 2.53, "neighbours_at_the_top_Å": "O 2.08, O 2.08, O 2.27, O 2.41, O 2.41, Hf 2.81", "next_site_eV": 0.47, "neighbours_there_Å": "O 2.06, O 2.08, O 2.09, O 2.11, Hf 2.56", "guest_moves_Å": 2.7, "film's_largest_move_Å": 0.9, "lesser_sites_passed": 3}, {"top_eV": 2.03, "neighbours_at_the_top_Å": "O 2.03, O 2.05, O 2.14, O 2.42, Hf 2.64, O 2.67", "next_site_eV": 0.95, "neighbours_there_Å": "O 2.07, O 2.10, O 2.10, O 2.28, Hf 2.52", "guest_moves_Å": 1.6, "film's_largest_move_Å": 0.7, "lesser_sites_passed": 1}, {"top_eV": 1.59, "top_is": "the highest point of a pull or a band, as no saddle converged", "neighbours_at_the_top_Å": "O 2.06, O 2.09, O 2.10, Hf 2.73", "next_site_eV": 0.66, "neighbours_there_Å": "O 2.09, O 2.11, O 2.11, O 2.21", "guest_moves_Å": 1.4, "film's_largest_move_Å": 1.0, "lesser_sites_passed": 1}, {"top_eV": 2.1, "neighbours_at_the_top_Å": "O 1.97, O 2.03, O 2.58, Hf 2.58, O 2.61", "next_site_eV": 1.07, "neighbours_there_Å": "O 2.04, O 2.07, O 2.16, O 2.30", "guest_moves_Å": 2.4, "film's_largest_move_Å": 1.0, "lesser_sites_passed": 2}, {"top_eV": 2.34, "neighbours_at_the_top_Å": "O 1.99, O 2.02, O 2.43, Hf 2.60", "next_site_eV": 0.09, "neighbours_there_Å": "O 2.03, O 2.03, O 2.16, O 2.21, Si 2.23", "guest_moves_Å": 1.9, "film's_largest_move_Å": 1.4}, {"top_eV": 2.33, "neighbours_at_the_top_Å": "O 1.97, O 2.12, O 2.15, Si 2.25, O 2.33, O 2.63", "next_site_eV": 1.13, "neighbours_there_Å": "O 1.99, O 2.08, O 2.09, O 2.21", "guest_moves_Å": 2.6, "film's_largest_move_Å": 1.4, "lesser_sites_passed": 2}], "film's_bonds_changed_at_the_end": {"broken": {"Hf–O": 5}, "made": {"Hf–O": 5, "Si–O": 1}}, "lasting_change_in_the_film_eV": 0.58}}, "cell 2": {"search": "14 paths that a learned potential proposed, 258 pulls and 11 bands met 162 sites and 46 converged saddles, in 10,333 force calls, of which the last 3,809 gained little or nothing.", "barrier_eV": {"r²SCAN": 2.39, "r²SCAN+rVV10": 2.44, "PBEsol": 2.76, "HSE06": 2.43, "DD-PBE0": 2.45}, "r²SCAN": {"lowest_site": {"film's_bonds_changed": {"broken": {"Hf–O": 1}, "made": {"Hf–O": 1}}, "neighbours_Å": "O 1.97, O 2.00, O 2.08, O 2.17, Hf 2.61, Hf 2.65", "guest's_Bader_charge_e": 0.62, "cell's_moment_μB": 0, "highest_filled_level": {"over_the_film's_valence_edge_eV": 1.59, "share_on_the_guest": 0.69}, "film's_strain_energy_eV": 2.67, "atoms_within_3.6_Å_of_the_guest_xyz": "O 0.44 0.43 -1.87; O -1.78 -0.49 -0.76; O -1.02 -0.66 1.70; O 1.66 1.28 0.55; Hf -0.07 2.46 0.89; Hf -1.52 1.42 -1.64; O -2.17 2.04 0.33; Hf -2.48 -1.69 0.63; Si -0.94 0.35 2.98; O -0.29 3.02 -1.06; O 2.94 -1.33 -0.43; O -0.23 1.75 2.74; Hf 3.25 0.77 -0.39"}, "highest_top": {"distance_from_the_lowest_site_Å": 7.6, "film's_bonds_changed_since_then": {"broken": {"Hf–O": 2}, "made": {"Hf–O": 1}}, "neighbours_Å": "O 1.93, O 2.13, O 2.32, O 2.56", "guest's_Bader_charge_e": 0.54, "cell's_moment_μB": 0.0, "guest's_Hirshfeld_moment_μB": 0.01, "highest_filled_level": {"over_the_film's_valence_edge_eV": 2.39, "share_on_the_guest": 0.83}, "lowest_empty_level": {"over_the_film's_valence_edge_eV": 4.09, "share_on_the_guest": 0.62}, "film's_strain_energy_eV": 2.4, "atoms_within_3.6_Å_of_the_guest_xyz": "O -1.03 -0.12 -1.63; O -1.98 0.02 0.79; O 1.80 -0.42 -1.41; O 0.01 1.39 2.16; Hf -2.62 -1.12 -0.77; Hf -1.35 -0.06 2.65; O 0.49 3.14 0.26; Si 3.15 -0.04 -0.59; O 2.90 1.41 0.11; Si -0.96 -0.66 -3.13; Si 0.16 2.93 1.81"}, "hops": [{"top_eV": 1.88, "top_is": "the highest point of a pull or a band, as no saddle converged", "neighbours_at_the_top_Å": "O 2.04, O 2.09, O 2.17, O 2.31", "next_site_eV": 0.78, "neighbours_there_Å": "O 2.03, O 2.08, O 2.21, O 2.28", "guest_moves_Å": 3.3, "film's_largest_move_Å": 1.2, "lesser_sites_passed": 2}, {"top_eV": 2.34, "neighbours_at_the_top_Å": "O 2.07, O 2.15, O 2.42, Hf 2.50, O 2.65", "next_site_eV": 0.39, "neighbours_there_Å": "O 2.00, O 2.06, O 2.11, O 2.14", "guest_moves_Å": 3.5, "film's_largest_move_Å": 1.0, "lesser_sites_passed": 2}, {"top_eV": 1.19, "neighbours_at_the_top_Å": "O 1.97, O 2.07, O 2.51, Hf 2.74", "next_site_eV": 0.24, "neighbours_there_Å": "O 2.06, O 2.12, O 2.17, O 2.34, Hf 3.43", "guest_moves_Å": 1.7, "film's_largest_move_Å": 1.0}, {"top_eV": 2.39, "neighbours_at_the_top_Å": "O 1.93, O 2.13, O 2.32, O 2.56", "next_site_eV": 1.0, "neighbours_there_Å": "O 2.07, O 2.08, O 2.08, O 2.35", "guest_moves_Å": 3.3, "film's_largest_move_Å": 1.1, "lesser_sites_passed": 1}, {"top_eV": 1.89, "neighbours_at_the_top_Å": "O 2.04, O 2.07, O 2.32, Hf 2.66", "next_site_eV": 0.17, "neighbours_there_Å": "O 2.08, O 2.08, O 2.13, O 2.14, Hf 2.59", "guest_moves_Å": 2.5, "film's_largest_move_Å": 0.5, "lesser_sites_passed": 2}, {"top_eV": 1.84, "neighbours_at_the_top_Å": "O 1.97, O 2.01, O 2.04, Si 2.27", "next_site_eV": 1.58, "neighbours_there_Å": "O 1.87, O 2.04, O 2.06, Si 2.24", "guest_moves_Å": 1.8, "film's_largest_move_Å": 0.9, "lesser_sites_passed": 1}], "film's_bonds_changed_at_the_end": {"broken": {"Hf–O": 2, "Si–O": 1}, "made": {"Hf–O": 2}}, "lasting_change_in_the_film_eV": 0.03}}, "cell 3": {"search": "13 paths that a learned potential proposed, 440 pulls and 25 bands met 191 sites and 70 converged saddles, in 18,083 force calls, of which the last 2,849 gained little or nothing.", "barrier_eV": {"r²SCAN": 2.07, "r²SCAN+rVV10": 2.06, "PBEsol": 2.41, "HSE06": 2.23, "DD-PBE0": 2.23}, "r²SCAN": {"lowest_site": {"film's_bonds_changed": {"broken": {"Hf–O": 1}}, "neighbours_Å": "O 2.04, O 2.08, O 2.08, O 2.09, Hf 3.34", "guest's_Bader_charge_e": 0.52, "cell's_moment_μB": 0, "highest_filled_level": {"over_the_film's_valence_edge_eV": 1.6, "share_on_the_guest": 0.77}, "film's_strain_energy_eV": 1.64, "atoms_within_3.6_Å_of_the_guest_xyz": "O -0.37 -0.95 -1.77; O -1.51 -0.82 1.16; O 0.16 0.90 1.87; O 1.69 0.59 -1.08; Si -1.38 0.42 2.21; Hf -1.97 -1.75 -0.67; Hf 1.66 -1.35 -2.10; O -1.89 1.28 -2.08; Hf -2.93 1.58 -0.31; Si 2.31 2.08 -1.31; O -2.39 1.62 1.82; O -3.51 -0.34 -0.72"}, "highest_top": {"distance_from_the_lowest_site_Å": 3.9, "film's_bonds_changed_since_then": {"made": {"Hf–O": 1}}, "neighbours_Å": "O 1.98, O 2.03, Hf 2.78", "guest's_Bader_charge_e": 0.53, "cell's_moment_μB": 0.0, "guest's_Hirshfeld_moment_μB": 0.04, "highest_filled_level": {"over_the_film's_valence_edge_eV": 1.02, "share_on_the_guest": 0.75}, "lowest_empty_level": {"over_the_film's_valence_edge_eV": 2.48, "share_on_the_guest": 0.68}, "film's_strain_energy_eV": 1.4, "atoms_within_3.6_Å_of_the_guest_xyz": "O 0.24 0.72 1.82; O -1.24 1.58 -0.32; Hf -1.73 -2.14 -0.43; O -2.25 -0.66 -1.61; O 0.86 2.29 -1.68; O -1.21 -2.01 1.88; O -2.60 0.32 1.62; Si -2.63 1.60 0.64; Si -0.55 2.86 -1.23; O 1.37 -2.52 1.63; O 3.00 1.28 0.75; O -0.60 -2.51 -2.19; Hf 1.86 1.93 2.16; O 2.64 -0.63 -2.22; Hf 1.76 1.01 -2.93"}, "hops": [{"top_eV": 1.71, "top_is": "the highest point of a pull or a band, as no saddle converged", "neighbours_at_the_top_Å": "O 2.02, O 2.18, O 2.41, O 2.43, O 2.60, O 2.63", "next_site_eV": 0.58, "neighbours_there_Å": "O 2.06, O 2.06, O 2.07, O 2.23", "guest_moves_Å": 1.9, "film's_largest_move_Å": 0.6, "lesser_sites_passed": 1}, {"top_eV": 2.07, "neighbours_at_the_top_Å": "O 1.98, O 2.03, Hf 2.78", "next_site_eV": 0.22, "neighbours_there_Å": "O 2.03, O 2.07, O 2.09, O 2.20", "guest_moves_Å": 3.5, "film's_largest_move_Å": 0.9, "lesser_sites_passed": 8}, {"top_eV": 1.79, "top_is": "the highest point of a pull or a band, as no saddle converged", "neighbours_at_the_top_Å": "O 2.08, O 2.13, O 2.24, Hf 3.23", "next_site_eV": 0.31, "neighbours_there_Å": "O 2.07, O 2.08, O 2.09, O 2.13, Hf 2.59", "guest_moves_Å": 2.5, "film's_largest_move_Å": 0.8, "lesser_sites_passed": 2}, {"top_eV": 1.47, "neighbours_at_the_top_Å": "O 1.87, O 1.89", "next_site_eV": 0.21, "neighbours_there_Å": "O 2.09, O 2.09, O 2.13, O 2.20, Hf 2.66", "guest_moves_Å": 3.6, "film's_largest_move_Å": 0.8, "lesser_sites_passed": 3}, {"top_eV": 0.9, "top_is": "the highest point of a pull or a band, as no saddle converged", "neighbours_at_the_top_Å": "O 1.90, O 1.90", "next_site_eV": 0.61, "neighbours_there_Å": "O 2.07, O 2.14, O 2.17, O 2.28", "guest_moves_Å": 2.6, "film's_largest_move_Å": 0.7, "lesser_sites_passed": 2}, {"top_eV": 1.86, "neighbours_at_the_top_Å": "O 2.00, O 2.02, O 2.13", "next_site_eV": 1.17, "neighbours_there_Å": "O 2.02, O 2.10, O 2.13, O 2.27", "guest_moves_Å": 1.7, "film's_largest_move_Å": 1.2}], "film's_bonds_changed_at_the_end": {"made": {"Hf–O": 1}}, "lasting_change_in_the_film_eV": 0.0}}}, "doubts": ["Some of these results are doubtful; see the notes after them."], "notes_on_the_results": {"doubts": ["In cell 1 the guest leaves the film damaged, so a lower way probably exists, which may be a collective one."]}, "run_times": ["further relaxations at one charge, in r²SCAN at the searches' cutoff, in our DFT code, 3 runs (109 atoms): 136 to 159 s each on one H100.", "a stretch of the search for hops, in r²SCAN at the searches' cutoff, in our DFT code, 8 runs (109 atoms): 472 to 1,926 s each on one H100.", "searches for saddles and their ends with a learned potential, and not DFT, 6 runs (109 atoms): 239 to 797 s each on one shared H100.", "saddles from proposed paths, in r²SCAN at the searches' cutoff, in our DFT code, 3 runs (109 atoms): 313 to 364 s each on one H100.", "bands that could complete a lower chain, in r²SCAN at the searches' cutoff, in our DFT code, 4 runs (109 atoms): 29 to 98 s each on one H100.", "single points in r²SCAN, with the search for lower states, in our DFT code, 11 runs (108 to 109 atoms): 89 to 2,637 s each on 8 vCPUs (AMD EPYC, AMD EPYC 9755, Intel Xeon, Intel Xeon 6975P-C).", "single points in r²SCAN, then r²SCAN+rVV10, then PBEsol, with the search for lower states, in our DFT code, 8 runs (109 atoms): 174 to 2,419 s each on 8 vCPUs (AMD EPYC, AMD EPYC 9755, Intel Xeon, Intel Xeon 6975P-C).", "single points in HSE06, then DD-PBE0, with the search for lower states, in our DFT code, 8 runs (109 atoms): 44 to 103 s each on one H100.", "relaxations of the film with the guest taken out, in r²SCAN at the searches' cutoff, in our DFT code, 3 runs (108 atoms): 260 to 325 s each on 4 vCPUs (AMD EPYC, AMD EPYC 9755)."]}